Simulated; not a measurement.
{"formula": "Sc3CoIn2", "space_group": "P4/mmm", "property": "relaxed structure and formation energy", "method": {"name": "r²SCAN", "program": "dft", "known_error": "On magnetic metals in our tests, it missed measured formation enthalpies by 0.08 eV per atom and volumes by 2% on average. Its competing phases and elements may have used any of our builds. Put on one zero, their energies agreed within 0.13 meV per atom in nine of ten, but about one magnetic run in fifty ended in another state."}, "notes": ["A learned potential took the relaxation's first steps, and DFT finished it. No distortion of lower symmetry was looked for, except any that an order of spins or orbitals brings, so the crystal may be unstable against one.", "The hull is built from a list of measured and predicted phases of these elements, in the same method. Most of those were relaxed by a learned potential and then loosely by DFT, which in a few left the potential's cell as it was.", "In our tests the cohesive energies of 22 transition metals missed by 0.4 eV per atom on average, and a compound carries its elements' errors in proportion.", "The states at the Fermi level are averaged over about 0.1 eV.", "A label such as Sc1 counts that element's sites, in the structure's order.", "The formation energy is relative to hcp Sc (ferromagnetic in r²SCAN, unlike the real metal; the moments lower that metal by about 40 meV per Sc atom), ferromagnetic fcc Co (lower in r²SCAN than its usual form) and tetragonal In.", "Our list of phases has no other structure of this formula, so none was compared.", "r²SCAN puts the magnetic metals Cr, Fe and Co too low in energy beside many of their compounds, so one that has been made can seem unstable, most of all where that element is among its competing phases. In our tests, the formation energies of CoSb, Co₂P, Zr₂Co, HfCo₂, FeGe, FeSi and Cr₃Si lay about 0.1 to 0.2 eV per atom above measured ones, but those of Pt's alloys with Cr or Fe (CrPt₃, FePt, FePt₃ and Fe₃Pt) lay about as far below.", "r²SCAN can give a metal moments that are too large, or that the real one lacks, and can choose the wrong order."], "structure": {"cell": {"a": 3.292, "c": 11.169}, "sites": [["Sc", "1a", 0, 0, 0], ["Sc", "2g", 0, 0, 0.3664], ["Co", "1d", 0.5, 0.5, 0.5], ["In", "2h", 0.5, 0.5, 0.183]], "relaxed_in": "r²SCAN", "before_relaxation": {"source": "a guess, made by putting other elements into another crystal's structure, and relaxing or resizing it with learned potentials", "space_group": "P4/mmm", "cell": {"a": 3.264, "c": 11.363}, "sites": [["Sc", "1a", 0, 0, 0], ["Sc", "2g", 0, 0, 0.3671], ["Co", "1d", 0.5, 0.5, 0.5], ["In", "2h", 0.5, 0.5, 0.1823]]}}, "values": {"formation_energy_eV_per_atom": -0.496, "energy_above_hull_meV_per_atom": 1, "cohesive_energy_eV_per_atom": 4.1, "band_gap_eV": 0.0, "states_at_fermi_level_per_eV_per_atom": 0.46, "unenhanced_sommerfeld_coefficient_mJ_per_K2_per_mol_of_atoms": 1.08, "density_g_per_cm3": 5.81, "volume_Å3_per_atom": 20.17, "magnetic_order": "ferrimagnetic", "kind_of_order_is_decided_in_this_method": true, "net_moment_μB_per_formula_unit": 0.47, "dimensions_of_bonding": 3, "is_polar": false, "nearest_neighbours_Å": {"Sc–Co": 2.76, "Sc–In": 3.1}, "neighbours": {"Sc1": "8 In at 3.10 Å and 4 Sc at 3.29 Å [cuboctahedron]", "Sc2": "4 Co at 2.76 Å, 5 Sc (1 at 2.98 and 4 at 3.29 Å) and 4 In at 3.10 Å", "Co": "8 Sc at 2.76 Å [cube]", "In": "8 Sc at 3.10 Å and 4 In at 3.29 Å"}, "shortest_distances_of_other_pairs_Å": {"Co–Co": 3.29, "Co–In": 3.54}, "lowest_mixture_of_other_formulas": [{"formula": "Sc4CoIn3", "space_group": "P4/mmm", "share_of_atoms": 0.667, "formation_energy_eV_per_atom": -0.512, "structure_is_from": "Alexandria"}, {"formula": "Sc2CoIn", "space_group": "P4/mmm", "share_of_atoms": 0.333, "formation_energy_eV_per_atom": -0.466, "structure_is_from": "OQMD"}], "energy_above_that_mixture_meV_per_atom": 1}, "notes_on_the_results": {"notes": ["The relaxed crystal is itself among the listed phases, one built by analogy with a form of Sc₃In₂Al."]}, "run_times": {"relaxation_and_ground_state": ["The learned potential PET-OMat, first guess at the structure, which DFT may not use (6 atoms): 8 s on 4 vCPUs (AMD EPYC).", "r²SCAN single point, 11 runs: from 9 s (6 atoms, 72 k-points, spin-polarised) to 51 s (12 atoms, 128 k-points, spin-polarised, light settings) on 4 vCPUs (AMD EPYC), summing to 4.2 min.", "r²SCAN single point, 2 runs (spin-polarised): 18 s (12 atoms, 484 k-points) and 42 s (24 atoms, 64 k-points, light settings) on 16 vCPUs (AMD EPYC).", "r²SCAN relaxation, 2 runs (spin-polarised): 14 s (6 atoms, 324 k-points, 5 steps) and 15 s (12 atoms, 162 k-points, 4 steps) on 16 vCPUs (AMD EPYC).", "r²SCAN single point with band energies (12 atoms, 484 k-points, bands at 100 k-points, spin-polarised): 29 s on 16 vCPUs (AMD EPYC).", "Together these used 49 vCPU-minutes."]}}